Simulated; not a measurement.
{"formula": "Sr2IrTaO6", "space_group": "Fm-3m", "property": "refractive index and optical absorption", "method": {"name": "r²SCAN by independent particles, moved to HSE06's gap, without excitons, local fields, phonons or spin–orbit coupling", "program": "dft", "known_error": "In our tests on 54 crystals with direct gaps over 1.2 eV, it missed the refractive index measured below the gap by 3% on average, while Abbe numbers were about a quarter too high, and absorption near the edge was often only half the measured."}, "notes": ["If p, d or f levels of Ir form a band edge, spin–orbit coupling mixes them, which can brighten a weak or forbidden transition, though not one that parity forbids.", "If this gap lies between the filled and the empty d levels of Ir, excitations within that shell can absorb light far below it.", "The onsets share the error of HSE06's gap. We have no test on such crystals, and in our tests on nine compounds of Pd, Pt or Ir without moments, none an oxide, fluoride or chloride, HSE06 missed the measured gap by 0.3 eV on average, either way.", "The remaining notes are on the crystal's structure and ground state.", "In our tests on compounds of Rh, Ir, Pd, Pt or Au with oxygen or a halogen, the gap in r²SCAN was typically 30 to 50% narrower than HSE06's, which may itself be too wide.", "With spin–orbit coupling a gap in r²SCAN is usually too narrow, so it needn't be nearer the real one than the gap without."], "caution": "Some of these results are doubtful; see the notes after them.", "structure": {"cell": {"a": 7.981}, "sites": [["Sr", "8c", 0.25, 0.25, 0.25], ["Ir", "4a", 0, 0, 0], ["Ta", "4b", 0.5, 0.5, 0.5], ["O", "24e", 0.2537, 0, 0]], "relaxed_in": "r²SCAN", "starting_structure": "a calculated one from the Alexandria database"}, "values": {"refractive_index_at_long_wavelengths": 2.23, "electronic_permittivity": 4.97, "refractive_index_at_589_nm": 2.31, "abbe_number": 22, "onset_of_direct_absorption_at_1_per_μm_eV": 4.29, "onset_above_band_gap_eV": 0.81, "onset_of_direct_absorption_at_10_per_μm_eV": 4.66, "direct_absorption_at_589_nm_per_μm": 0, "efficiency_of_an_ideal_solar_cell_0.5_μm_thick_by_direct_absorption_percent": 0.1}, "ground_state": {"method": "r²SCAN", "program": "dft", "energy_above_hull_meV_per_atom": 21, "magnetic_order": "none"}, "notes_on_the_results": {"notes": ["Every transition is moved up by 1.34 eV, which makes the least direct gap 3.49 eV, as in HSE06. That is also its band gap, to within 0.02 eV.", "The transition across r²SCAN's least direct gap, at X, is forbidden or nearly so: its Kane energy 2|p|²/m is under 0.01 eV. No transition at that point up to 3.0 eV higher has a mean Kane energy of 1 eV.", "Direct absorption that is under 1 per μm, but can still matter in a thick piece, begins at the least direct gap of 3.49 eV.", "Up to 10 eV, the mean ε₂, smoothed by 0.1 eV, has peaks of 13 at 4.8 eV and 8.8 at 8.0 eV.", "Spin–orbit coupling, which is left out, narrows the least direct gap by 0.11 eV, and may move the onsets by as much."]}, "run_times": {"this_property": ["HSE06 single point (10 atoms, 4×4×4 k-mesh): 8 s on 16 vCPUs (AMD EPYC).", "r²SCAN single point with independent-particle optics (10 atoms, 5×5×5 k-mesh, 92 bands, k·p interpolation between the k-points): 26 s on 4 vCPUs (AMD EPYC).", "r²SCAN single point with independent-particle optics (10 atoms, 5×5×5 k-mesh, 1 k-point for the optics, 35 empty bands): 8 s on 4 vCPUs (AMD EPYC).", "Together these used 4.4 vCPU-minutes."]}}